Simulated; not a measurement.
{"formula": "C11H16N2O6Zn", "space_group": "P1", "property": "Seebeck coefficient against doping and temperature", "of": {"carriers": "holes"}, "method": {"name": "Boltzmann equation at a constant relaxation time, on HSE06's bands with spin–orbit coupling, as our own script fitted them to its levels and r²SCAN's", "program": "The DFT code and BoltzTraP2 26.3.1", "known_error": "In our only tests with gaps over 1 eV in r²SCAN, on three oxides and TiCoSb, whose gaps reach 2.2 eV, it fell short of all 14 measured coefficients, typically by a third."}, "notes": ["BoltzTraP2 interpolated the bands from 173 k-points that symmetry leaves distinct, and misses further points near the edges by about 1 meV.", "Each mass is that of one parabolic band with as many holes and the same conductivity or Seebeck coefficient.", "The values without an axis are for grains of all orientations side by side. In so low a symmetry the axes are the conductivity's principal ones, which are found anew at each doping and temperature.", "While one sign of carrier conducts, the coefficient depends on how the relaxation time changes with energy, and not on its length. The second set of values has scattering in proportion to the density of states, which in doped crystals missed measurements by more, nearly always falling short, and sometimes had the wrong sign.", "Doping only moves the Fermi level in the static crystal's bands, which is crude at 10²¹ per cm³. Phonon drag and polarons are left out, and whether the crystal can be so doped or so heated isn't calculated.", "The remaining notes are on the crystal's structure and ground state.", "The gap in r²SCAN+rVV10 is typically 20 to 30% too narrow, by our tests."], "caution": "Some of these results are doubtful; see the notes after them.", "values": {"net_doping_per_cm3": [1e+18, 1e+19, 1e+20, 1e+21], "seebeck_coefficient_microvolt_per_K": {"300 K": [687, 488, 293, 105], "600 K": [750, 552, 353, 156], "900 K": [789, 590, 392, 195]}, "seebeck_coefficient_with_scattering_by_density_of_states_microvolt_per_K": {"300 K": [619, 422, 231, 80], "600 K": [711, 513, 316, 124], "900 K": [757, 559, 360, 164]}, "seebeck_coefficient_by_axis_microvolt_per_K": {"best conducting": {"300 K": [693, 495, 298, 104], "600 K": [744, 546, 347, 146], "900 K": [779, 581, 382, 184]}, "second": {"300 K": [658, 460, 266, 113], "600 K": [777, 579, 383, 200], "900 K": [822, 624, 426, 232]}, "third": {"300 K": [668, 471, 277, 109], "600 K": [764, 566, 369, 183], "900 K": [819, 621, 423, 231]}}, "conductivity_over_relaxation_time_1e18_per_ohm_m_s": {"300 K": [0.006, 0.06, 0.58, 4.6], "600 K": [0.0037, 0.037, 0.36, 3.0], "900 K": [0.0025, 0.025, 0.24, 2.1]}, "conductivity_over_relaxation_time_by_axis_1e18_per_ohm_m_s": {"best conducting": {"300 K": [0.014, 0.14, 1.4, 12], "600 K": [0.0088, 0.088, 0.86, 7.2], "900 K": [0.0057, 0.057, 0.56, 4.9]}, "second": {"300 K": [0.0022, 0.022, 0.21, 1.3], "600 K": [0.0013, 0.013, 0.13, 1.2], "900 K": [0.0011, 0.011, 0.1, 0.98]}, "third": {"300 K": [0.0014, 0.014, 0.13, 0.91], "600 K": [0.00086, 0.0086, 0.084, 0.72], "900 K": [0.00064, 0.0064, 0.064, 0.58]}}, "fermi_level_below_the_valence_band_top_eV": {"300 K": [-0.15, -0.09, -0.03, 0.05], "600 K": [-0.36, -0.24, -0.12, 0.02], "900 K": [-0.59, -0.41, -0.23, -0.04]}, "conductivity_mass_in_electron_masses": {"300 K": [4.7, 4.7, 4.9, 6.1], "600 K": [7.7, 7.7, 7.8, 9.3], "900 K": [11, 11, 12, 13]}, "seebeck_mass_in_electron_masses": {"300 K": [4.5, 4.5, 4.5, 3.8], "600 K": [3.6, 3.6, 3.6, 3.2], "900 K": [3.3, 3.3, 3.3, 3.1]}, "highest_power_factor_over_relaxation_time_1e10_W_per_m_K2_s": {"300 K": 6.9, "600 K": 7.8, "900 K": 8.2}, "doping_at_that_power_factor_per_cm3": {"300 K": 4e+20, "600 K": 7e+20, "900 K": 1e+21}, "seebeck_coefficient_at_that_power_factor_microvolt_per_K": {"300 K": 180, "600 K": 192, "900 K": 195}, "gap_of_these_bands_eV": 5.31}, "structure": {"cell": {"a": 6.108, "b": 6.914, "c": 8.677, "alpha": 101.89, "beta": 104.39, "gamma": 112.24}, "sites": [["N", "1a", -0.0018, 0.0041, 0], ["N", "1a", 0.3488, 0.6954, 0.3934], ["H", "1a", 0.0405, 0.2438, 0.8786], ["H", "1a", 0.113, 0.57, 0.2154], ["H", "1a", 0.1634, 0.0605, 0.8185], ["H", "1a", 0.1299, 0.6432, 0.5428], ["H", "1a", 0.1507, 0.2295, 0.3344], ["H", "1a", 0.1828, -0.0161, 0.3172], ["H", "1a", 0.3468, 0.2976, 0.1199], ["H", "1a", 0.4494, 0.6494, 0.9764], ["H", "1a", 0.4438, 0.4433, 0.8469], ["H", "1a", 0.4912, 0.8565, 0.8123], ["H", "1a", 0.598, 0.7632, 0.2665], ["H", "1a", 0.6519, 0.1971, 0.4224], ["H", "1a", 0.6343, 0.436, 0.4053], ["H", "1a", 0.8255, 0.3774, 0.1152], ["H", "1a", 0.8781, 0.047, 0.047], ["H", "1a", 0.9843, 0.9833, 0.5288], ["Zn", "1a", 0.8973, 0.6668, 0.9552], ["C", "1a", 0.0028, 0.0694, 0.8477], ["C", "1a", 0.2594, 0.1303, 0.1265], ["C", "1a", 0.2671, 0.1494, 0.307], ["C", "1a", 0.3218, 0.7217, 0.5435], ["C", "1a", 0.414, 0.0128, 0.0811], ["C", "1a", 0.5257, 0.8408, 0.6951], ["C", "1a", 0.5385, 0.2856, 0.4332], ["C", "1a", 0.5675, 0.3587, 0.6169], ["C", "1a", 0.5835, 0.7883, 0.3906], ["C", "1a", 0.7698, 0.9348, 0.6924], ["C", "1a", 0.7973, 0.908, 0.5356], ["O", "1a", 0.2934, 0.8041, 0.0074], ["O", "1a", 0.3779, 0.2915, 0.6587], ["O", "1a", 0.5334, 0.5532, 0.9646], ["O", "1a", 0.6474, 0.1225, 0.1212], ["O", "1a", 0.795, 0.4906, 0.7182], ["O", "1a", 0.9667, 0.4939, 0.1023]], "relaxed_in": "r²SCAN+rVV10", "starting_structure": "a measured one from the Crystallography Open Database"}, "ground_state": {"method": "r²SCAN+rVV10", "program": "dft", "energy_above_hull_meV_per_atom": 128, "magnetic_order": "none"}, "notes_on_the_results": {"notes": ["The bands are r²SCAN's, corrected by a fit to HSE06's own levels at 52 k-points. Near the edges the fit misses a point that is left out of it by about 12 meV, on average.", "The bands have a gap of 5.31 eV, against a gap of 4.10 eV in r²SCAN with spin–orbit coupling.", "Within 0.3 eV of their top, the valence bands have maxima at the zone-boundary point k = (0.5, 0, 0) (one valley), at the zone-boundary point k = (0.5, 0, −0.5) (one valley, 0.14 eV lower) and at the zone-boundary point k = (0.5, 0, 0) (one valley, 0.26 eV lower). Here k is in the reciprocal axes of the conventional cell. Valleys with a barrier of under 15 meV between them count as one.", "The highest power factor is sought among the dopings of 10¹⁷ to 10²¹ per cm³ that give the coefficient the carriers' own sign, and leave the Fermi level within 0.5 eV of the gap. At 900 K it is still rising at one of those limits."]}, "run_times": {"this_property": ["r²SCAN single point, 2 runs (36 atoms): 9 s (40 k-points) and 16 s (120 k-points) on 16 vCPUs (AMD EPYC).", "r²SCAN single point with band energies, 3 runs (36 atoms, 40 k-points): from 10 s (bands at 15 k-points) to 24 s (bands at 155 k-points) on 16 vCPUs (AMD EPYC), summing to 47 s.", "r²SCAN+SOC single point with band energies, 5 runs (36 atoms, 40 k-points): from 32 s (bands at 10 k-points) to 73 s (bands at 74 k-points) on 16 vCPUs (AMD EPYC), summing to 4.5 min.", "Gaussian-process model of a hybrid's correction to the bands, 4 runs: 1 to 3 s each on 4 vCPUs (Intel Xeon), summing to 8 s.", "HSE06+SOC single point with band energies, 3 runs (36 atoms, 18 k-points, light settings): from 2.9 min (bands at 12 k-points) to 4.1 min (bands at 18 k-points) on 16 vCPUs (AMD EPYC), summing to 10 min.", "BoltzTraP2, band interpolation and Boltzmann transport (36 atoms, 22 bands, 173 irreducible k-points): 6 s on 4 vCPUs (Intel Xeon).", "BoltzTraP2, band interpolation and search for valleys (36 atoms, 22 bands, 173 irreducible k-points): 2 s on 4 vCPUs (Intel Xeon).", "Together these used 4.3 vCPU-hours."]}}